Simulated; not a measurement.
{"formula": "LaLuO3", "space_group": "Pnma", "property": "doping limits", "method": {"name": "r²SCAN supercells of the charged native defects, at one k-point, corrected for their size, and set against HSE06's band edges", "program": "VASP 6.6.1, with our DFT code for the band edges and the permittivity, and pydefect 0.10.1 for the correction", "known_error": "Where two crystals' limits differed by 0.75 eV or more, the one with the lower value had reached the higher measured carrier density in 26 of 26 p-type pairs, mostly against three oxides, and 36 of 47 n-type ones, and in wide gaps the limits can be too hopeful by 0.7 eV or more."}, "notes": ["The limits are from vacancies of La, Lu and O; interstitial La, Lu and O; the antisites O on La, O on Lu, La on O and Lu on O. Net charges are in brackets, with any spin. With its electrons paired, each is taken at its usual charges, or, if it has none, at growing charges of both signs, up to one that is too great for it, and beyond 4 only as far as its ions' full charges lead. Unpaired electrons are tried where one of those states has a level for them. A listed state needn't be the defect's stable one anywhere in the gap, and at a high charge may include carriers that the host traps beside it. The supercell has 80 atoms, and its images lie 11.6 Å apart. There, at one mean-value k-point, away from Γ, VASP relaxed 84 defect structures with PBEsol, and then, with r²SCAN, each defect's best at each charge that it held. A relaxation stops, often at its first step in the second functional, once it is predicted to gain under 4 meV more in the first or 8 meV in the second, and that gain is counted. One that runs out of steps may have up to 50 meV left. The size correction (after Kumagai and Oba) uses a static permittivity of 27 to 39 by axis.", "A limit is the Fermi level at which the first of these native defects costs nothing, and says nothing of whether a dopant dissolves or is shallow.", "The remaining notes are on the crystal's structure and ground state.", "The gap in r²SCAN is typically 20 to 30% too narrow, by our tests."], "caution": "Some of these results are doubtful; see the notes after them.", "values": {"host_band_gap_eV": 6.36, "p_type_limit_above_valence_band_eV": 0.66, "n_type_limit_below_conduction_band_eV": 1.01, "growth_for_these_limits": "the best for each doping"}, "structure": {"cell": {"a": 6.009, "b": 8.373, "c": 5.818}, "sites": [["La", "4c", 0.0491, 0.25, 0.4856], ["Lu", "4a", 0, 0, 0], ["O", "4c", 0.4498, 0.25, 0.62], ["O", "8d", 0.1963, 0.5637, 0.6947]], "relaxed_in": "r²SCAN", "starting_structure": "a calculated one from the Materials Project"}, "ground_state": {"method": "r²SCAN", "program": "our DFT code", "energy_above_hull_meV_per_atom": 0, "magnetic_order": "none"}, "notes_on_the_results": {"notes": ["Aligned by the mean electrostatic potential, HSE06's valence-band top lies 0.96 eV below r²SCAN's, and its conduction-band bottom 0.70 eV above r²SCAN's, whose gap is 4.70 eV with the supercell's settings. The chemical potentials are bounded by the crystal's competing phases, calculated in our DFT code with r²SCAN at 0 K, and by O₂ at 1000 K and 1 bar, with free energies from CODATA and the NIST-JANAF tables. Any lower form of its own formula is ignored.", "p-type limit: 0.66 eV, counted from the valence-band top into the gap. With the Fermi level there, the O vacancy (2+) costs nothing. This is in the growth that favours p-type doping most, with chemical potentials, counted from the elements at 0 K, of −7.62 eV for La, −8.00 eV for Lu and −1.10 eV for O, in equilibrium with O₂ gas at 1000 K and 1 bar and solid Lu₂O₃ from the Materials Project.", "In that growth, with the Fermi level at the valence-band top, the formation energies, in the order in which the donors would pin it, are −1.32 eV for the O vacancy (2+), 0.09 eV for Lu on O (5+), 0.46 eV for La on O (5+), 0.43 eV for interstitial Lu (3+), 1.74 eV for interstitial La (3+), 2.51 eV for Lu on O (4+, spin 1/2), 3.31 eV for La on O (4+, spin 1/2), 1.76 eV for the O vacancy (+, spin 1/2), 5.75 eV for Lu on O (3+), 6.90 eV for La on O (3+), 4.90 eV for interstitial Lu (2+, spin 1/2), 6.01 eV for interstitial La (2+, spin 1/2), 10.10 eV for Lu on O (2+, spin 1/2), 11.12 eV for La on O (2+, spin 1/2), 7.83 eV for O on Lu (+), 14.86 eV for Lu on O (+) and 15.40 eV for La on O (+, spin 1). Around the O vacancy (2+), its 2 nearest Lu (at first 2.23 Å away) move about 0.2 Å outwards, and its 2 nearest La (at first 2.37 to 2.53 Å away) move about 0.15 Å outwards.", "n-type limit: 1.01 eV, counted from the conduction-band bottom into the gap. With the Fermi level there, the La vacancy (3−) costs nothing. This is in the growth that favours n-type doping most, with chemical potentials, counted from the elements at 0 K, of 0.00 eV for La, −0.38 eV for Lu and −6.18 eV for O, in equilibrium with elemental La and solid Lu₂O₃ from the Materials Project.", "In that growth, with the Fermi level at the conduction-band bottom, the formation energies, in the order in which the acceptors would pin it, are −3.03 eV for the La vacancy (3−), −2.36 eV for the Lu vacancy (3−), −1.56 eV for interstitial O (2−), −3.67 eV for O on La (5−), −3.16 eV for O on Lu (5−), −3.67 eV for O on Lu (6−, spin 1/2), −0.02 eV for O on La (4−, spin 1/2), 0.89 eV for O on Lu (4−, spin 1/2), 1.96 eV for La on O (4−, spin 1/2), 3.19 eV for Lu on O (4−, spin 1/2), 3.04 eV for La on O (3−, spin 1), 2.08 eV for the La vacancy (2−, spin 1/2), 3.47 eV for O on La (3−), 3.75 eV for Lu on O (3−, spin 1), 4.45 eV for O on Lu (3−), 3.89 eV for the Lu vacancy (2−, spin 1/2), 4.13 eV for La on O (2−, spin 1/2), 4.61 eV for Lu on O (2−, spin 1/2), 2.95 eV for interstitial O (−, spin 1/2), 9.45 eV for O on Lu (2−, spin 1/2), 9.52 eV for O on La (2−, spin 1/2), 5.56 eV for La on O (−), 6.10 eV for Lu on O (−), 12.80 eV for O on La (−) and 14.28 eV for O on Lu (−). For a lower form of La on O (3−, spin 1) there is only a rough estimate from PBEsol, by which it would pin the Fermi level later. Around the La vacancy (3−), its 6 nearest O (at first 2.37 to 2.76 Å away) move by 0.2 to 0.4 Å outwards.", "HSE06 often falls short in a gap this wide. DD-RSH-CAM, a hybrid whose exact exchange follows the crystal's screening in r²SCAN, puts the band edges 7.6 eV apart, by our DFT code and without spin–orbit coupling. In oxides that is often 0.5 eV or more too wide. With its edges in place of HSE06's, the same defects would give a p-type limit of 1.51 eV and an n-type limit of 1.38 eV. In our tests on four oxides and nitrides, published n-type limits lay within about 0.2 eV of DD-RSH-CAM's, and three p-type ones between the two hybrids'.", "O on La (+), O on Lu (3+) and O on Lu (2+) are left out, since each doesn't hold that charge here, and takes electrons from the valence band or from distant atoms. Whether a defect holds a charge was tested only in PBEsol or r²SCAN, so a state that is left out might be held with the Fermi level between r²SCAN's band edge and HSE06's. The p-type limit lies beyond r²SCAN's own band edge, so such a state could pin the Fermi level sooner. A hole or an electron in a wide orbital that is made of a band's own states is taken to move with that band's edge from r²SCAN to HSE06. The formation energies above include that change, which is 1.92 eV for O on Lu (+), 0.96 eV for the Lu vacancy (2−, spin 1/2) and 0.96 eV for O on La (2−, spin 1/2)."]}, "run_times": {"this_property": ["Our DFT code, r²SCAN single point (20 atoms, 36 k-points): 9 s on 4 vCPUs (Intel Xeon 6975P-C).", "Our DFT code, HSE06 single point with band energies (20 atoms, 24 k-points, bands at 1 k-point): 79 s on 16 vCPUs (AMD EPYC).", "Our DFT code, r²SCAN single point with band energies (20 atoms, 64 k-points, bands at 4 k-points): 56 s on 4 vCPUs (Intel Xeon).", "Our DFT code, r²SCAN DFPT Γ-point phonons, permittivity and Born charges with their ground state (20 atoms, 36 k-points, further k-points of its own for the field's response): 2.8 min on 4 vCPUs (Intel Xeon 6975P-C).", "pydefect, finite-size charge corrections, 130 runs: 1 to 6 s each on 4 vCPUs, summing to 5.5 min.", "Our DFT code, r²SCAN DFPT permittivity and Born charges with their ground state (20 atoms, 36 k-points, further k-points of its own for the field's response): 15 s on 16 vCPUs (AMD EPYC).", "Our DFT code, RPA@r²SCAN dielectric matrix at one q-point with its ground state (20 atoms, 2 k-points, 1,221 empty bands, 150 eV screening cutoff): 33 s on 16 vCPUs (AMD EPYC).", "Our DFT code, DD-RSH-CAM single point (20 atoms, 24 k-points): 97 s on 16 vCPUs (AMD EPYC).", "Our DFT code, DD-RSH-CAM's screened stand-in single point with band energies (20 atoms, 24 k-points, bands at 1 k-point): 2.0 min on 16 vCPUs (AMD EPYC).", "Its runs, timed or not, include those on the perfect crystal, and any on an element, but not those behind its hull of competing phases."]}}